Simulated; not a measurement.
{"formula": "K2Co3AcF12", "space_group": "R-3", "property": "electric field gradients and quadrupole couplings", "method": {"name": "r²SCAN+U (U = 2.3 eV on Co)", "program": "dft", "known_error": "In our tests on 74 crystals, none a known magnet or with a U, 83 quadrupole couplings lay typically 10% from the measured ones, but small ones can be far off, and in four salts with nearly degenerate d orbitals Fe's Mössbauer splittings were mostly 1.6 to 3 times too large."}, "notes": ["The gradients are for atoms at rest. Vzz is the tensor's principal value of largest size. A coupling is the size of eQVzz/h, for the isotope's tabulated quadrupole moment Q (Stone, IAEA, INDC(NDS)-0833, 2021). A site's number counts its element's sites in the structure's order.", "We haven't compared a gradient at Ac with measurement, so the known error doesn't cover it.", "The gradients are those of the magnetic state, whose order, uneven filling of the orbitals or slight distortion can give a site a gradient or an asymmetry that the structure's symmetry forbids. Where it makes a site's atoms differ, the largest is given. An NQR line leaves out the hyperfine field of that order, which would split it.", "The values leave out spin–orbit coupling.", "The remaining notes are on the crystal's structure and ground state.", "r²SCAN+U can choose the wrong magnetic order, or give one to a crystal that really has none.", "With a U, an order of the d orbitals can distort a crystal far more than it really does."], "caution": "Some of these results are doubtful; see the notes after them.", "values": {"sites": {"K": {"Vzz_1e21_V_per_m2": -0.11, "asymmetry": 0.0, "isotope": "39K", "quadrupole_coupling_size_MHz": 0.162, "highest_NQR_line_MHz": 0.081}, "Co": {"Vzz_1e21_V_per_m2": 9.62, "asymmetry": 0.72, "Vzz_axis": "at 47° to its shortest bond (to F)", "isotope": "59Co", "quadrupole_coupling_size_MHz": 97.7, "highest_NQR_line_MHz": 19.8}, "Ac": {"Vzz_1e21_V_per_m2": 33.1, "asymmetry": 0.0}, "F1": {"Vzz_1e21_V_per_m2": 5.67, "asymmetry": 0.42}, "F2": {"Vzz_1e21_V_per_m2": 6.19, "asymmetry": 0.17}}}, "structure": {"cell": {"a": 7.524, "c": 16.551}, "sites": [["K", "6c", 0, 0, 0.3862], ["Co", "9d", 0.5, 0, 0.5], ["Ac", "3a", 0, 0, 0], ["F", "18f", 0.0387, 0.5157, 0.3833], ["F", "18f", 0.0857, 0.5444, 0.8063]], "relaxed_in": "r²SCAN+U (U = 2.3 eV on Co)", "starting_structure": "a calculated one from the Alexandria database"}, "ground_state": {"method": "r²SCAN+U", "program": "dft", "energy_above_hull_meV_per_atom": 66, "magnetic_order": "ferromagnetic", "kind_of_order_is_decided_in_this_method": false}, "notes_on_the_results": {"notes": ["By Löwdin's projections, Co's d orbitals hold 7.00 electrons, and dxy + dx²−y² − (dxz + dyz)/2 − dz² is +0.39, with z along the axis of Vzz. These counts move charge from anions to cations, so they compare only between sites with like neighbours, and to about 0.03 electron. A positive imbalance makes Vzz more positive, but uneven p orbitals, which aren't counted, often outweigh it.", "At K, Ac, F1 and F2, a coarser mesh of k-points may change the gradient by up to a quarter, or by 0.04 × 10²¹ V/m² where it is small.", "The remaining notes are on the crystal's structure and ground state.", "The crystal's structure is within 0.1 Å of space group R-3m.", "The crystal's relaxation began in space group R-3m with 18 atoms in the primitive cell, and didn't keep that symmetry.", "The magnetic order is undecided, since the lowest states are too close to rank with confidence.", "The electrons with a U may settle in several states, and this is the lowest that a search found in this cell.", "The ground state's Fermi level lies about 0.2 eV above a gap of about 0.7 eV, with 2 electrons between them for every 18 atoms, and about 0.2 eV below a gap of about 2.6 eV, with 1 hole between them for every 18 atoms.", "The crystal comes out as a metal with its U, which suits insulators: a U favours moments, and an order of charges or orbitals that would open a gap can be missed."]}, "run_times": {"this_property": ["r²SCAN+U single point with electric field gradients, 2 runs (18 atoms, spin-polarised): 63 s (324 k-points) and 2.2 min (9×9×9 k-mesh) on 16 vCPUs (Intel Xeon).", "r²SCAN+U single point (18 atoms, 400 k-points, spin-polarised): 85 s on 16 vCPUs (Intel Xeon).", "Together these used 75 vCPU-minutes."]}}